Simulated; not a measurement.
{"formula": "AgVCl5", "space_group": "C2/c", "property": "orbital make-up of the electronic states", "method": {"name": "r²SCAN+U+rVV10 (U = 1 eV on V), with Löwdin's projections of the states", "program": "our DFT code", "known_error": "In our tests on eleven compounds of Cr to Ni, VASP's U, which acts on other orbitals than our DFT code's, gave the d states 1 to 9 points more of the valence edge, in one made the lowest empty state another band's, and moved the d states' centre up by up to 0.4 eV and the anion's p down by up to 0.6 in the five where those were compared, while another choice of orbitals often changes a share by 10 to 60% of itself."}, "notes": ["Our DFT code projects the states on free atoms' orbitals, made orthogonal by Löwdin's method, and our own script averages over energy, so counts and shares are approximate.", "A shell's centre is the mean energy of the middle 80% of its filled states, over all its element's atoms, and its marks are the means around their 10% and 90% points. Its count includes its share of the bonds, so a formally empty shell has one too.", "Energies are from the valence-band top, and states are counted down to −12 eV, or −17 for V 3d and Cl 3p. A shell may have gaps between its marks, so its centre is a mean and needn't be a level. Weight in a distant band can pull a mark far out, and the centre too.", "The U lowers the filled states of the shell that it acts on and raises the empty ones, so these figures depend on its size.", "The shares of the highest filled and the lowest empty state are means over any states that are degenerate with them. Those within 0.3 eV can differ, since a flatter band nearby can outweigh that state.", "The rest of the states lies in shells that aren't named, such as most elements' outer s, or in no orbital, as between the atoms. Most metals' empty p shells aren't projected on, so their neighbours' counts and shares take in part of that weight.", "The remaining notes are on the crystal's structure and ground state.", "In our tests on five chlorides and bromides, the gap in r²SCAN with a U was up to 1.5 eV too narrow.", "r²SCAN+U+rVV10 can choose the wrong magnetic order, or give one to a crystal that really has none.", "A U can give moments to a compound with one d electron that really has none, as it does the metal SrVO₃, and VO₂, whose ions really pair."], "caution": "The crystal's structure or ground state is in some doubt; see the notes after the results.", "structure": {"cell": {"a": 9.352, "b": 16.455, "c": 6.088, "beta": 120.06}, "sites": [["Ag", "4a", 0, 0, 0], ["V", "4e", 0, 0.3554, 0.25], ["Cl", "4e", 0, 0.8893, 0.25], ["Cl", "8f", 0.1335, 0.2823, 0.126], ["Cl", "8f", 0.1792, 0.432, 0.5491]], "relaxed_in": "r²SCAN+U+rVV10 (U = 1 eV on V)", "starting_structure": "a calculated one from the Alexandria database"}, "values": {"filled_shells": {"Ag 4d": {"electrons_per_atom": 9.8, "centre_eV": -2.35, "lower_mark_eV": -4.0, "upper_mark_eV": -0.8}, "V 3d": {"electrons_per_atom": 3.4, "centre_eV": -3.34, "lower_mark_eV": null, "upper_mark_eV": -0.4}, "Cl 3p": {"electrons_per_atom": 5.4, "centre_eV": -3.09, "lower_mark_eV": -4.5, "upper_mark_eV": -1.4}}, "shares_within_0.3_eV_of_the_valence_band_top_percent": {"Cl 3p": 43, "V 3d": 30, "Ag 4d": 22, "the rest": 5}, "shares_within_0.3_eV_of_the_conduction_band_bottom_percent": {"V 3d": 69, "Cl 3p": 29, "Ag 4d": 1, "the rest": 2}, "shares_of_the_highest_filled_state_percent": {"Cl 3p": 44, "Ag 4d": 43, "V 3d": 7, "the rest": 6}, "shares_of_the_lowest_empty_state_percent": {"V 3d": 72, "Cl 3p": 24, "Ag 4d": 1, "the rest": 3}, "other_spins_edge_below_the_valence_band_top_eV": 0.04, "other_spins_edge_above_the_conduction_band_bottom_eV": 0.94, "top_and_bottom_have_opposite_spins": false}, "ground_state": {"method": "r²SCAN+U+rVV10", "program": "our DFT code", "energy_above_hull_meV_per_atom": 97, "magnetic_order": "ferromagnetic", "kind_of_order_is_decided_in_this_method": false}, "notes_on_the_results": {"notes": ["Part of V 3d lies far down, among the s bands, which pull its lower mark down to −6.5 eV, so that isn't given as a value.", "The remaining notes are on the crystal's structure and ground state.", "The crystal's relaxation moved far from the starting structure.", "The magnetic order is undecided, since the lowest states are too close to rank with confidence.", "The gap depends on the order: in r²SCAN+U+rVV10 and on the same k-points, another state, with opposed spins and no net moment, has a gap that is 0.09 eV wider.", "The electrons with a U may settle in several states, and this is the lowest that a search found in this cell."]}, "run_times": {"this_property": ["Our DFT code, r²SCAN+U+rVV10 single point with density of states (14 atoms, 5×5×5 k-mesh, 10×10×10 k-mesh for the density of states, spin-polarised): 2.7 min on 16 vCPUs (Intel Xeon)."]}}